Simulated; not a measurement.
{"material": "amorphous SiO₂/largely crystalline HfO₂ with an oxide layer of 50% Be and 50% Ti", "family": "dipole layers between amorphous silica and largely crystalline hafnia", "design": {"dopant": "Ti", "codopant": "Be", "share": 50}, "added_cations_1e14_per_cm2": {"Be": 3.63, "Ti": 3.63}, "method": "Learned potentials made this structure. NEP89 quenched the two films, and PET-MAD relaxed them, and then, with every mass set to 25 u, melted the middle of the stack at 5000 K, held it at 3200 K for 4.5 ps, cooled it to 1400 K in 9 ps and then to 100 K, and relaxed it. r²SCAN at 500 eV (PAW, Γ point, dipole correction) then relaxed it for up to 12 steps, towards 0.12 eV/Å. Atoms tagged 0 stayed where the potentials put them, and those tagged 2 moved as one body. The undoped stacks' and crystalline oxides' values were calculated beforehand in the DFT code, with the same PAW files. A threshold shift is the vacuum step of a blank, which is the same stack with a layer of HfO₂, less this stack's.", "check_against_measurements": "This method missed its check: for six elements, differences between mean shifts were 0.32 V off, where 0.25 was allowed and predicting no change gives 0.44. That supports a large change's direction, and not its size. The other quantities are unchecked. No measured shift was compared for Be. Measured with Ti alone, in other stacks: about +0.25 V for 1 nm of its oxide (Maeng et al., Applied Physics Letters 96, 082905, 2010).", "limits": "There is no silicon channel, gate metal or fixed charge, and the layer was put at the interface by hand. The potentials have no explicit long-range electrostatics. PET-MAD's energies favour large dipoles more than r²SCAN's do, so it probably exaggerates differences between layers. The slab's free faces can set its gap. The melt's height is fixed by an assumed volume for each oxide, which the added thickness mostly repeats.", "note": "This is one small glass. Its step scatters from glass to glass by 0.6 to 1.2 V, depending on the layer, so only the mean of many is a prediction. A state's shares are as the DFT code divides it among the atoms, and another division would give other shares.", "zero_of_the_shifts": "The blank only adds HfO₂ to HfO₂, which should shift nothing, yet its vacuum step lies 0.26 ± 0.05 V from that of the stack with no layer, for an unknown cause. So the zero of these shifts is unsure by about that much, and those from the blank were mostly more negative than the measured ones.", "threshold_shift_of_all_cells_V": {"mean": 0.081, "standard_error": 0.068, "cells": 128, "mean_from_the_stack_with_no_layer": 0.345}, "r2SCAN": {"vacuum_step_hafnia_less_silica_eV": -0.394, "slab_gap_eV": 3.007, "highest_filled_state_shares": {"O": 0.95, "Si": 0.0, "Hf": 0.04, "Ti": 0.0, "Be": 0.0}, "lowest_empty_state_shares": {"O": 0.21, "Si": 0.02, "Hf": 0.03, "Ti": 0.75, "Be": 0.0}, "threshold_shift_V": -0.989, "largest_force_left_eV_per_angstrom": 0.077, "dopants": {"Be": {"effective_coordination_number": 3.56, "oxygen_bond_angstrom": 1.594, "share_of_its_oxygens_on_Si": 0.23, "share_of_its_oxygens_on_Hf": 0.69}, "Ti": {"effective_coordination_number": 4.05, "oxygen_bond_angstrom": 1.851, "share_of_its_oxygens_on_Si": 0.24, "share_of_its_oxygens_on_Hf": 0.82}}, "Si_O_Si_bridges": 43, "oxygens_on_one_Si": 10, "O_O_bonds": 0}, "structure_from_the_learned_potentials": {"cell_angstrom": [10.5, 10.5, 28.0], "elements": "O O O O O O O O Si O Si O O O Si O Si O O Si O Si O O Si Si Si O O O Si O O O Si O Si O O O Si O O O O O O O O Si Si Si Si O Si O O O O Si O O Si O Si O Si O O O Si Si Hf O O Hf Hf O O O O Hf O O O O O Hf O Hf O O O O Hf O O Hf O Hf O Hf O O O O O O Hf O O O O Hf Hf Hf O Hf O O Hf O O O Hf O Hf O O O Hf Hf O O Hf O Hf O O O Hf O Hf O Ti O Ti Be O O O Be Be O O O Be O Ti O O O O Ti", "tags": "00101010110110110010100000011110010101010110100010100010111100111010101121212222121221211112112121121212221122221211212211212212212211211112121111111111111111111111", "positions_angstrom": [[5.346, 7.885, 5.387], [6.791, 5.822, 5.788], [6.478, 7.775, 12.999], [0.037, 2.566, 6.603], [7.912, 2.293, 11.364], [3.437, 4.273, 8.022], [7.515, 6.284, 14.864], [1.665, 0.792, 5.635], [3.76, 9.113, 11.382], [6.434, 0.474, 10.021], [1.586, 2.216, 6.397], [7.759, 4.65, 10.202], [0.304, 8.424, 10.554], [2.336, 8.826, 7.134], [7.424, 10.037, 9.134], [1.637, 3.54, 9.749], [7.77, 0.373, 6.236], [4.191, 5.452, 5.764], [7.178, 10.363, 12.429], [1.474, 7.513, 7.61], [5.412, 1.616, 11.986], [8.383, 5.905, 6.057], [7.542, 0.557, 7.832], [5.347, 9.317, 7.584], [9.937, 8.491, 5.847], [5.214, 8.133, 8.698], [2.143, 9.734, 5.772], [1.318, 0.929, 19.308], [5.165, 5.566, 13.997], [4.408, 8.354, 10.055], [9.72, 9.444, 11.155], [5.153, 6.782, 7.783], [8.458, 3.424, 7.923], [3.3, 0.096, 10.837], [2.932, 2.97, 8.837], [4.514, 9.527, 12.756], [5.375, 6.476, 6.186], [8.155, 9.174, 14.501], [8.534, 5.994, 7.682], [2.577, 8.035, 11.677], [9.028, 3.075, 6.425], [6.833, 8.498, 9.158], [10.106, 5.076, 9.173], [8.937, 9.77, 5.937], [1.172, 5.822, 11.213], [9.098, 7.178, 5.311], [3.725, 9.862, 5.332], [1.899, 6.135, 6.83], [8.872, 10.038, 9.898], [8.52, 4.809, 8.793], [6.095, 6.866, 14.294], [2.922, 4.879, 6.591], [5.168, 9.394, 5.955], [10.449, 7.977, 7.302], [7.641, 8.913, 13.041], [0.84, 8.941, 5.068], [3.904, 3.409, 15.5], [10.386, 0.15, 12.026], [8.828, 8.451, 12.056], [0.055, 1.077, 13.374], [6.382, 10.398, 5.522], [2.355, 1.893, 7.784], [1.496, 7.371, 10.678], [3.84, 2.464, 10.091], [6.86, 1.083, 11.439], [8.192, 1.866, 5.728], [3.858, 1.51, 11.423], [2.261, 3.598, 5.8], [1.926, 7.179, 9.127], [8.988, 4.465, 5.573], [0.544, 4.553, 10.328], [8.319, 3.862, 11.561], [3.916, 2.397, 22.506], [0.272, 9.481, 17.141], [2.627, 4.15, 22.876], [5.452, 7.502, 17.479], [1.251, 4.149, 21.407], [0.128, 9.4, 21.11], [7.908, 5.892, 20.916], [7.903, 9.394, 20.915], [9.941, 5.43, 14.497], [3.913, 9.397, 22.507], [6.65, 5.757, 17.348], [5.382, 5.898, 21.109], [5.067, 7.647, 22.928], [6.695, 4.108, 19.29], [2.655, 9.398, 20.924], [0.753, 4.487, 13.508], [5.318, 7.703, 15.451], [2.234, 1.95, 15.007], [3.95, 4.181, 18.962], [7.873, 7.646, 22.868], [9.658, 2.184, 17.097], [6.892, 2.573, 17.224], [1.25, 7.65, 21.408], [9.208, 7.705, 19.076], [2.622, 0.648, 22.878], [0.16, 7.615, 17.778], [1.549, 7.695, 19.256], [3.918, 5.897, 22.504], [1.822, 1.755, 17.028], [6.502, 4.149, 21.402], [3.807, 0.467, 15.403], [10.313, 7.65, 22.932], [5.069, 4.148, 22.929], [2.625, 7.65, 22.88], [1.24, 5.922, 17.282], [9.165, 4.204, 18.555], [9.161, 9.397, 22.499], [2.658, 5.901, 20.923], [0.131, 2.4, 21.11], [5.377, 9.4, 21.112], [1.477, 4.109, 19.24], [9.163, 2.398, 22.5], [7.985, 1.784, 15.571], [2.611, 2.489, 18.836], [5.064, 0.649, 22.931], [5.445, 3.937, 17.671], [7.871, 0.65, 22.864], [10.312, 0.648, 22.928], [10.059, 4.322, 16.59], [3.101, 9.878, 18.172], [7.874, 4.151, 22.877], [6.67, 7.642, 19.254], [6.494, 0.649, 21.399], [7.905, 2.406, 20.916], [7.712, 9.532, 18.674], [0.134, 5.9, 21.115], [10.316, 4.147, 22.93], [6.804, 0.725, 19.328], [1.248, 0.649, 21.406], [9.163, 5.896, 22.502], [1.048, 3.604, 15.363], [9.219, 6.214, 16.989], [6.497, 7.649, 21.398], [5.671, 9.567, 17.641], [2.713, 5.82, 18.699], [7.601, 8.136, 16.892], [3.933, 7.511, 18.825], [2.656, 2.395, 20.925], [8.073, 5.912, 18.85], [5.379, 2.4, 21.111], [8.166, 2.303, 18.791], [6.258, 1.225, 14.638], [0.258, 0.672, 17.79], [1.006, 0.452, 14.534], [4.317, 0.222, 17.291], [2.928, 8.741, 19.27], [3.359, 1.646, 13.016], [2.416, 5.406, 13.919], [4.42, 1.939, 17.983], [7.889, 9.31, 15.936], [8.36, 4.99, 14.339], [4.102, 5.702, 16.921], [8.428, 3.821, 15.513], [7.914, 4.485, 12.925], [7.897, 6.699, 16.289], [9.289, 0.506, 18.972], [3.778, 5.136, 15.08], [9.134, 1.486, 13.987], [10.029, 3.956, 11.494], [0.944, 2.467, 13.111], [8.032, 0.094, 16.748], [4.832, 0.56, 13.842]]}, "structure_after_r2SCAN": {"cell_angstrom": [10.5, 10.5, 28.0], "elements": "O O O O O O O O Si O Si O O O Si O Si O O Si O Si O O Si Si Si O O O Si O O O Si O Si O O O Si O O O O O O O O Si Si Si Si O Si O O O O Si O O Si O Si O Si O O O Si Si Hf O O Hf Hf O O O O Hf O O O O O Hf O Hf O O O O Hf O O Hf O Hf O Hf O O O O O O Hf O O O O Hf Hf Hf O Hf O O Hf O O O Hf O Hf O O O Hf Hf O O Hf O Hf O O O Hf O Hf O Ti O Ti Be O O O Be Be O O O Be O Ti O O O O Ti", "tags": "00101010110110110010100000011110010101010110100010100010111100111010101121212222121221211112112121121212221122221211212211212212212211211112121111111111111111111111", "positions_angstrom": [[5.346, 7.885, 5.387], [6.791, 5.822, 5.788], [6.169, 7.523, 12.802], [0.037, 2.566, 6.603], [7.83, 2.116, 11.275], [3.437, 4.273, 8.022], [7.095, 5.934, 14.685], [1.665, 0.792, 5.635], [3.635, 9.071, 11.298], [6.309, 0.398, 9.939], [1.586, 2.216, 6.397], [7.716, 4.572, 10.162], [0.116, 8.21, 10.506], [2.336, 8.826, 7.134], [7.365, 10.001, 9.096], [1.624, 3.484, 9.757], [7.77, 0.373, 6.236], [4.191, 5.452, 5.764], [7.041, 10.143, 12.274], [1.474, 7.513, 7.61], [5.297, 1.494, 11.944], [8.383, 5.905, 6.057], [7.542, 0.557, 7.832], [5.347, 9.317, 7.584], [9.937, 8.491, 5.847], [5.214, 8.133, 8.698], [2.143, 9.734, 5.772], [0.691, 0.565, 19.149], [4.851, 5.169, 13.49], [4.367, 8.311, 10.031], [9.527, 9.216, 11.111], [5.153, 6.782, 7.783], [8.458, 3.424, 7.923], [3.221, 0.048, 10.712], [2.932, 2.97, 8.837], [4.348, 9.454, 12.703], [5.375, 6.476, 6.186], [7.81, 8.836, 14.378], [8.534, 5.994, 7.682], [2.442, 8.025, 11.614], [9.028, 3.075, 6.425], [6.815, 8.445, 9.142], [10.099, 5.035, 9.171], [8.937, 9.77, 5.937], [1.136, 5.742, 11.183], [9.098, 7.178, 5.311], [3.725, 9.862, 5.332], [1.899, 6.135, 6.83], [8.797, 9.948, 9.858], [8.52, 4.809, 8.793], [5.74, 6.449, 13.953], [2.922, 4.879, 6.591], [5.168, 9.394, 5.955], [10.449, 7.977, 7.302], [7.362, 8.653, 12.89], [0.84, 8.941, 5.068], [3.684, 3.289, 15.47], [10.199, -0.119, 12.014], [8.578, 8.193, 11.926], [-0.196, 0.786, 13.362], [6.382, 10.398, 5.522], [2.355, 1.893, 7.784], [1.395, 7.28, 10.645], [3.857, 2.441, 10.044], [6.728, 0.938, 11.391], [8.192, 1.866, 5.728], [3.767, 1.455, 11.337], [2.261, 3.598, 5.8], [1.907, 7.165, 9.117], [8.988, 4.465, 5.573], [0.514, 4.476, 10.333], [8.242, 3.685, 11.465], [3.231, 2.031, 22.325], [-0.33, 9.14, 16.974], [1.942, 3.784, 22.695], [4.835, 7.118, 17.302], [0.566, 3.783, 21.226], [-0.556, 9.033, 20.929], [7.223, 5.526, 20.735], [7.218, 9.028, 20.734], [9.616, 5.277, 14.49], [3.228, 9.031, 22.326], [6.074, 5.394, 17.115], [4.697, 5.532, 20.928], [4.382, 7.281, 22.746], [6.056, 3.757, 19.111], [1.97, 9.031, 20.743], [0.414, 4.277, 13.587], [4.711, 6.971, 15.145], [1.874, 1.742, 15.006], [3.309, 3.857, 18.764], [7.188, 7.28, 22.687], [9.145, 1.872, 17.055], [6.368, 2.282, 17.023], [0.565, 7.284, 21.227], [8.55, 7.404, 18.917], [1.937, 0.281, 22.697], [-0.491, 7.301, 17.631], [0.908, 7.377, 19.084], [3.234, 5.531, 22.323], [1.31, 1.399, 16.906], [5.817, 3.782, 21.22], [3.474, 0.329, 15.327], [9.628, 7.284, 22.75], [4.384, 3.782, 22.748], [1.94, 7.284, 22.699], [0.618, 5.622, 17.155], [8.559, 3.848, 18.504], [8.476, 9.031, 22.318], [1.974, 5.535, 20.742], [-0.554, 2.033, 20.929], [4.692, 9.033, 20.93], [0.819, 3.732, 18.984], [8.478, 2.032, 22.319], [7.639, 1.526, 15.483], [2.024, 2.149, 18.69], [4.38, 0.282, 22.75], [4.796, 3.559, 17.426], [7.186, 0.284, 22.683], [9.627, 0.282, 22.747], [9.651, 4.031, 16.664], [2.581, 9.621, 18.094], [7.189, 3.784, 22.696], [6.008, 7.252, 19.048], [5.81, 0.283, 21.218], [7.22, 2.04, 20.735], [7.103, 9.168, 18.495], [-0.551, 5.534, 20.934], [9.631, 3.78, 22.749], [6.122, 0.347, 19.116], [0.563, 0.283, 21.225], [8.478, 5.53, 22.321], [0.682, 3.377, 15.4], [8.612, 5.84, 16.911], [5.812, 7.283, 21.217], [5.098, 9.164, 17.34], [2.119, 5.51, 18.523], [7.007, 7.779, 16.675], [3.31, 7.219, 18.666], [1.972, 2.029, 20.743], [7.42, 5.532, 18.693], [4.694, 2.033, 20.93], [7.524, 1.968, 18.658], [5.981, 1.028, 14.469], [-0.378, 0.309, 17.693], [0.822, 0.158, 14.452], [3.824, -0.073, 17.21], [2.302, 8.428, 19.124], [3.148, 1.603, 12.871], [2.106, 5.201, 13.918], [3.876, 1.657, 17.872], [7.418, 8.975, 15.785], [8.094, 4.729, 14.279], [3.507, 5.467, 16.825], [8.135, 3.53, 15.399], [7.792, 4.243, 12.836], [7.291, 6.303, 16.166], [8.65, 0.146, 18.862], [3.597, 5.054, 14.867], [8.872, 1.097, 13.996], [9.955, 3.835, 11.44], [0.601, 2.235, 13.164], [7.524, -0.24, 16.609], [4.495, 0.479, 13.772]]}, "run_times": ["melt and quench of 2 cells with the learned potential PET-MAD, 64 runs (164 atoms): 2,217 to 6,527 s each on 4 vCPUs (AMD EPYC, Intel Xeon).", "r²SCAN relaxation, 128 runs (164 atoms): 104 to 839 s each on 16 vCPUs (AMD EPYC, Intel Xeon).", "HSE06 single point, 4 runs (164 atoms): 380 to 562 s each on 16 vCPUs (AMD EPYC)."]}